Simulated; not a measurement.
{"formula": "MnO", "space_group": "R-3m", "property": "the electronic and static permittivities, Born charges and optical vibrations at Γ", "method": {"name": "the dielectric response, starting from the crystal as relaxed in PBE", "program": "our DFT code", "run_in": "PBE", "as_run": ["Our DFT code calculated the response to a field and the vibrations at Γ by perturbation theory in PBE, for the relaxed crystal, in its magnetic order."], "by_quantity": ["birefringence: PBE, of the electrons alone, at long wavelengths; in size", "refractive index: PBE, of the electrons alone, at long wavelengths"], "in_general": "Perturbation theory gives the electronic permittivity and, except in most magnets, the Born charges. Where it can't take the ground state's functional, another stands in. Harmonic vibrations give the ions' part. Against measurements, r²SCAN's electronic permittivity was typically 5% off (HSE06's 2%), at worst 31% high or 66% low, and the top frequency 3%. Across 120 crystals, r²SCAN's static permittivity was typically 4% off below 20, and 21% above. Our DFT code gives the electrons' response and force constants. A repeat uses VASP. Our own scripts take slopes where runs give only forces or Berry phases, impose symmetry and sum rules, find the modes, and apply Gonze and Lee's formulas.", "caveats": ["In our tests r²SCAN's ε∞ was 7% above measurement in GaAs, but 29% in Cu₂O, whose band edge has d states."]}, "notes": ["Our DFT code calculated the response to a field and the vibrations at Γ by perturbation theory in PBE, for the relaxed crystal, in its magnetic order."], "caution": "Some of these results are doubtful; see the notes after them.", "values": {"electronic_permittivity": 8.15, "static_permittivity": 149.5, "refractive_index": 2.855, "birefringence": 0.011, "lowest_optical_vibration_at_Γ_in_cm⁻¹": 83, "highest_vibration_at_Γ_without_the_longitudinal_shift_in_cm⁻¹": 257, "highest_vibration_at_Γ_with_the_longitudinal_shift_in_cm⁻¹": 427}, "structure": {"cell": {"a": 3.183, "c": 7.445}, "sites": [["Mn", "3a", 0, 0, 0], ["O", "3b", 0, 0, 0.5]], "relaxed_in": "PBE", "starting_structure": "a measured one from the Crystallography Open Database"}, "notes_on_the_results": {"notes": ["Electronic permittivity ε∞, with the ions held: 8.17 in the plane of a and b and 8.11 along c, with a mean of 8.15. Well below the gap and above the vibrations, the mean gives a refractive index of 2.855, and the birefringence is 0.011, with the lower index for a field along c. In PBE, whose gaps are usually too narrow, the least direct gap is only 1.41 eV, so the index and the figures that follow from it may be too large. In our tests r²SCAN's ε∞ was 7% above measurement in GaAs, but 29% in Cu₂O, whose band edge has d states.", "Born charges in e, as means over directions: Mn +2.62 (principal values +2.28, +2.79 and +2.79), O −2.62 (principal values −2.79, −2.79 and −2.28).", "Static permittivity, with the ions free and the cell held: 213 in the plane of a and b and 22.4 along c, with a mean of 149. Of the 141 that the ions add to the mean, 137 comes from the vibration at 83 cm⁻¹ (kinetic energy 77% O and 23% Mn). The polar vibrations' mean frequency, weighted by what each adds and taken over inverse squares, is 84 cm⁻¹.", "Optical vibrations at Γ, without the longitudinal shift, in cm⁻¹: 83* (×2), 257*. Those marked * are infrared-active. The lowest one's kinetic energy is 77% O and 23% Mn, and the highest one's 77% O and 23% Mn. With the field that a long polar wave brings, the highest frequency in any direction is 427 cm⁻¹."], "on_the_method": {"caveats": ["In PBE, whose gaps are usually too narrow, the least direct gap is only 1.41 eV, so the index and the figures that follow from it may be too large."]}}, "run_times": {"this_calculation": ["Our DFT code, PBE DFPT Γ-point phonons, permittivity and Born charges with their ground state (4 atoms, 500 k-points, 600-point k-mesh for the field's response in a reduced basis, spin-polarised): 1.9 min on 16 vCPUs (Intel Xeon)."]}}